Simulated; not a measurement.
{"formula": "HfTe3", "space_group": "P2_1/m", "property": "shifts of the vibrations at Γ with pressure", "method": {"name": "harmonic modes at Γ, from force constants by displacements in r²SCAN+rVV10, in cells with 2% less and more volume, with the shape and atoms relaxed", "program": "The DFT code, with our own scripts for the modes and their slopes", "known_error": "In our only test on a metal, Sb, the slope was nearly twice the measured one, while in 14 insulators without moments, half of 62 measured slopes, all under 10 cm⁻¹ per GPa, were met within 0.4."}, "notes": ["A Grüneisen parameter is −d ln ν/d ln V, and a slope is that times the frequency over the bulk modulus, both at zero pressure and 0 K.", "Under 50 cm⁻¹ neither a Grüneisen parameter nor a slope counts as a value, since a small error in the forces can change them much.", "In our tests, two codes' Grüneisen parameters differed by up to 0.15 for lines above 170 cm⁻¹, and mostly by up to 0.4 for those from 90 to 150, and none under 90 was compared. For a line near 90 cm⁻¹ that pressure softens fast, they were −5.9 and −4.4.", "The cell's angles change too, so the axes' changes needn't add up to the volume's.", "The k-points can move a metal's low modes far: in our tests a denser mesh raised one by half in one metal, and made a large imaginary one real in another.", "The values leave out spin–orbit coupling."], "caution": "Some of these results are doubtful; see the notes after them.", "structure": {"cell": {"a": 5.891, "b": 3.918, "c": 10.19, "beta": 98.04}, "sites": [["Hf", "2e", 0.2103, 0.25, 0.3334], ["Te", "2e", 0.0718, 0.25, 0.8291], ["Te", "2e", 0.5927, 0.25, 0.8346], ["Te", "2e", 0.7367, 0.25, 0.4487]], "relaxed_in": "r²SCAN+rVV10", "starting_structure": "a calculated one from the Materials Project"}, "values": {"highest_mode_slope_cm-1_per_GPa": 2.7, "highest_mode_gruneisen_parameter": 0.5, "least_gruneisen_parameter_of_modes_from_50_cm-1": 0.4, "modes": [{"frequency_cm-1": 36, "symmetry": "Ag", "allowed_in": "Raman", "gruneisen_parameter": null, "slope_cm-1_per_GPa": null, "kinetic_energy_and_motion": "Te 82%, Hf 18%"}, {"frequency_cm-1": 53, "symmetry": "Ag", "allowed_in": "Raman", "gruneisen_parameter": 3.2, "slope_cm-1_per_GPa": 5.1, "kinetic_energy_and_motion": "Te 72%, Hf 28%"}, {"frequency_cm-1": 55, "symmetry": "Bg", "allowed_in": "Raman", "gruneisen_parameter": 1.6, "slope_cm-1_per_GPa": 2.7, "kinetic_energy_and_motion": "Te 67%, Hf 33%"}, {"frequency_cm-1": 56, "symmetry": "Bu", "allowed_in": "infrared", "gruneisen_parameter": 2.8, "slope_cm-1_per_GPa": 4.7, "kinetic_energy_and_motion": "Te 94%"}, {"frequency_cm-1": 66, "symmetry": "Au", "allowed_in": "infrared", "gruneisen_parameter": 2.2, "slope_cm-1_per_GPa": 4.3, "kinetic_energy_and_motion": "Te 100%"}, {"frequency_cm-1": 67, "symmetry": "Bg", "allowed_in": "Raman", "gruneisen_parameter": 1.8, "slope_cm-1_per_GPa": 3.5, "kinetic_energy_and_motion": "Te 100%"}, {"frequency_cm-1": 77, "symmetry": "Ag", "allowed_in": "Raman", "gruneisen_parameter": 2.0, "slope_cm-1_per_GPa": 4.7, "kinetic_energy_and_motion": "Te 58%, Hf 42%"}, {"frequency_cm-1": 86, "symmetry": "Bu", "allowed_in": "infrared", "gruneisen_parameter": 1.3, "slope_cm-1_per_GPa": 3.4, "kinetic_energy_and_motion": "Te 97%; stretches Hf–Te"}, {"frequency_cm-1": 96, "symmetry": "Au", "allowed_in": "infrared", "gruneisen_parameter": 0.6, "slope_cm-1_per_GPa": 1.8, "kinetic_energy_and_motion": "Te 100%"}, {"frequency_cm-1": 101, "symmetry": "Bg", "allowed_in": "Raman", "gruneisen_parameter": 0.4, "slope_cm-1_per_GPa": 1.1, "kinetic_energy_and_motion": "Te 98%"}, {"frequency_cm-1": 104, "symmetry": "Ag", "allowed_in": "Raman", "gruneisen_parameter": 1.3, "slope_cm-1_per_GPa": 3.9, "kinetic_energy_and_motion": "Te 87%"}, {"frequency_cm-1": 109, "symmetry": "Bu", "allowed_in": "infrared", "gruneisen_parameter": 1.9, "slope_cm-1_per_GPa": 6.2, "kinetic_energy_and_motion": "Te 72%, Hf 28%; stretches Te–Te"}, {"frequency_cm-1": 125, "symmetry": "Ag", "allowed_in": "Raman", "gruneisen_parameter": 0.5, "slope_cm-1_per_GPa": 1.8, "kinetic_energy_and_motion": "Te 95%"}, {"frequency_cm-1": 129, "symmetry": "Au", "allowed_in": "infrared", "gruneisen_parameter": 0.8, "slope_cm-1_per_GPa": 3.1, "kinetic_energy_and_motion": "Hf 68%, Te 32%; stretches Hf–Te"}, {"frequency_cm-1": 131, "symmetry": "Bg", "allowed_in": "Raman", "gruneisen_parameter": 0.9, "slope_cm-1_per_GPa": 3.4, "kinetic_energy_and_motion": "Hf 64%, Te 36%; stretches Hf–Te"}, {"frequency_cm-1": 137, "symmetry": "Ag", "allowed_in": "Raman", "gruneisen_parameter": 0.9, "slope_cm-1_per_GPa": 3.8, "kinetic_energy_and_motion": "Te 53%, Hf 47%; stretches Hf–Te"}, {"frequency_cm-1": 137, "symmetry": "Bu", "allowed_in": "infrared", "gruneisen_parameter": 0.6, "slope_cm-1_per_GPa": 2.6, "kinetic_energy_and_motion": "Te 96%"}, {"frequency_cm-1": 143, "symmetry": "Bu", "allowed_in": "infrared", "gruneisen_parameter": 0.9, "slope_cm-1_per_GPa": 3.9, "kinetic_energy_and_motion": "Hf 56%, Te 44%; stretches Hf–Te"}, {"frequency_cm-1": 144, "symmetry": "Ag", "allowed_in": "Raman", "gruneisen_parameter": 1.2, "slope_cm-1_per_GPa": 5.3, "kinetic_energy_and_motion": "Te 86%"}, {"frequency_cm-1": 179, "symmetry": "Ag", "allowed_in": "Raman", "gruneisen_parameter": 0.48, "slope_cm-1_per_GPa": 2.5, "kinetic_energy_and_motion": "Te 67%, Hf 33%; stretches Hf–Te and Te–Te"}, {"frequency_cm-1": 182, "symmetry": "Bu", "allowed_in": "infrared", "gruneisen_parameter": 0.5, "slope_cm-1_per_GPa": 2.7, "kinetic_energy_and_motion": "Te 61%, Hf 39%; stretches Hf–Te"}], "bulk_modulus_GPa": 33, "percent_change_of_axes_for_1_percent_of_volume": {"a": 0.2, "b": 0.24, "c": 0.54}}, "measured": ["Measured: bulk modulus 45.3 GPa (295 K, high-pressure synchrotron powder diffraction)."], "ground_state": {"method": "r²SCAN+rVV10", "program": "dft", "energy_above_hull_meV_per_atom": 13, "magnetic_order": "none"}, "notes_on_the_results": {"notes": ["If it's really a metal, free electrons largely hide the infrared lines.", "A separate calculation of its harmonic spectrum, by frozen waves, found no imaginary mode at its own wavevectors."]}, "run_times": {"this_property": ["r²SCAN+rVV10 relaxation in a fixed cell, 7 runs (8 atoms, 392 k-points): from 13 s (1 step) to 46 s (5 steps) on 16 vCPUs (AMD EPYC), summing to 3.7 min.", "r²SCAN+rVV10 finite-difference Γ-point phonons with their ground state, 3 runs (8 atoms, 392 k-points): 8.2 to 9.0 min each on 16 vCPUs (AMD EPYC), summing to 26 min.", "Together these used 7.9 vCPU-hours."]}}